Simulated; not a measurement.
{"material": "amorphous SiO₂/largely crystalline HfO₂ with an oxide layer of 75% W and 25% Lu", "family": "dipole layers between amorphous silica and largely crystalline hafnia", "design": {"dopant": "Lu", "codopant": "W", "share": 75}, "added_cations_1e14_per_cm2": {"Lu": 1.81, "W": 5.44}, "method": "Learned potentials made this structure. NEP89 quenched the two films, and PET-MAD relaxed them, and then, with every mass set to 25 u, melted the middle of the stack at 5000 K, held it at 3200 K for 4.5 ps, cooled it to 1400 K in 9 ps and then to 100 K, and relaxed it. r²SCAN at 500 eV (PAW, Γ point, dipole correction) then relaxed it for up to 12 steps, towards 0.12 eV/Å. Atoms tagged 0 stayed where the potentials put them, and those tagged 2 moved as one body. The undoped stacks' and crystalline oxides' values were calculated beforehand in the DFT code, with the same PAW files. A threshold shift is the vacuum step of a blank, which is the same stack with a layer of HfO₂, less this stack's.", "check_against_measurements": "This method missed its check: for six elements, differences between mean shifts were 0.32 V off, where 0.25 was allowed and predicting no change gives 0.44. That supports a large change's direction, and not its size. The other quantities are unchecked. No measured shift was compared for Lu. No measured shift was compared for W.", "limits": "There is no silicon channel, gate metal or fixed charge, and the layer was put at the interface by hand. The potentials have no explicit long-range electrostatics. PET-MAD's energies favour large dipoles more than r²SCAN's do, so it probably exaggerates differences between layers. The slab's free faces can set its gap. The melt's height is fixed by an assumed volume for each oxide, which the added thickness mostly repeats.", "note": "This is one small glass. Its step scatters from glass to glass by 0.6 to 1.2 V, depending on the layer, so only the mean of many is a prediction. A state's shares are as the DFT code divides it among the atoms, and another division would give other shares.", "zero_of_the_shifts": "The blank only adds HfO₂ to HfO₂, which should shift nothing, yet its vacuum step lies 0.26 ± 0.05 V from that of the stack with no layer, for an unknown cause. So the zero of these shifts is unsure by about that much, and those from the blank were mostly more negative than the measured ones. This layer's mean shift is negative from the blank and positive from the stack with no layer, so the calculation doesn't show which way it moves a threshold.", "threshold_shift_of_all_cells_V": {"mean": -0.038, "standard_error": 0.074, "cells": 126, "mean_from_the_stack_with_no_layer": 0.243}, "r2SCAN": {"vacuum_step_hafnia_less_silica_eV": -1.661, "slab_gap_eV": 3.233, "highest_filled_state_shares": {"O": 0.95, "Si": 0.0, "Hf": 0.05, "W": 0.0, "Lu": 0.0}, "lowest_empty_state_shares": {"O": 0.37, "Si": 0.0, "Hf": 0.03, "W": 0.58, "Lu": 0.01}, "threshold_shift_V": 0.272, "largest_force_left_eV_per_angstrom": 0.118, "dopants": {"Lu": {"effective_coordination_number": 5.16, "oxygen_bond_angstrom": 2.194, "share_of_its_oxygens_on_Si": 0.09, "share_of_its_oxygens_on_Hf": 0.36}, "W": {"effective_coordination_number": 4.3, "oxygen_bond_angstrom": 1.823, "share_of_its_oxygens_on_Si": 0.04, "share_of_its_oxygens_on_Hf": 0.38}}, "Si_O_Si_bridges": 47, "oxygens_on_one_Si": 2, "O_O_bonds": 0}, "structure_from_the_learned_potentials": {"cell_angstrom": [10.5, 10.5, 30.0], "elements": "O O O Si O O Si Si O O O O O O Si O O Si Si O O O Si O O Si Si Si Si O O O Si Si O O O O O O O O O Si O Si O O O O O O Si Si Si O Si O Si O Si O O Si O Si Si O O O O O O O Hf O O O Hf O O O Hf O O O O Hf Hf Hf O Hf Hf Hf O Hf Hf O Hf O Hf Hf O O O Hf Hf O O O O O Hf O O O Hf O O O Hf Hf O Hf O Hf Hf O O O O O O O O O Hf O O O O O O O O W O O O Lu O O O W O W O O W O W O O O O O Lu W O O O O O", "tags": "00101011101100111000011000001111010101111000110011001100011111110000110021212221121112122211212111211121221221111212221222212111111222112222121211111111111111111111111111111", "positions_angstrom": [[1.993, 1.491, 8.641], [4.124, 2.274, 7.244], [1.719, 9.445, 11.914], [9.264, 4.665, 5.72], [8.623, 8.785, 9.663], [5.684, 2.677, 5.212], [4.79, 10.067, 9.271], [3.789, 4.083, 10.907], [8.208, 0.752, 10.157], [8.797, 4.752, 7.274], [7.219, 8.4, 11.896], [0.959, 5.742, 9.464], [2.145, 7.383, 7.704], [10.11, 0.345, 8.396], [6.435, 5.323, 10.288], [9.814, 8.41, 12.078], [3.552, 3.582, 9.406], [0.971, 0.713, 7.633], [4.201, 2.12, 5.638], [4.209, 0.537, 5.276], [8.827, 8.846, 5.729], [4.324, 2.86, 11.801], [8.712, 10.262, 8.981], [0.707, 1.694, 6.351], [6.186, 9.282, 5.709], [2.077, 8.446, 6.471], [9.853, 7.606, 6.039], [4.667, 9.713, 6.097], [4.935, 1.41, 11.483], [3.95, 8.181, 12.439], [7.523, 4.731, 11.346], [6.548, 4.501, 8.89], [0.854, 7.152, 8.669], [8.869, 3.848, 11.083], [7.365, 2.613, 7.343], [4.927, 5.244, 10.868], [4.688, 10.034, 7.685], [3.537, 9.352, 10.03], [1.278, 6.801, 11.871], [0.76, 8.3, 9.803], [4.013, 0.29, 12.207], [10.065, 7.369, 7.665], [2.804, 2.816, 5.065], [7.881, 3.848, 8.261], [4.9, 1.077, 9.877], [8.011, 1.128, 11.732], [1.689, 9.894, 7.076], [1.978, 3.761, 7.342], [10.206, 4.654, 11.488], [6.85, 6.804, 9.859], [3.549, 8.567, 5.796], [7.71, 10.076, 7.732], [3.3, 9.468, 11.63], [1.064, 5.412, 11.068], [2.926, 2.761, 8.211], [8.186, 3.61, 5.046], [1.425, 3.113, 5.957], [6.071, 9.257, 9.743], [8.469, 8.876, 12.823], [8.509, 0.011, 12.771], [7.209, 8.292, 10.297], [8.823, 2.505, 11.971], [6.441, 1.377, 12.013], [0.732, 8.266, 11.423], [9.304, 6.249, 5.303], [7.235, 2.443, 5.721], [7.643, 9.903, 6.122], [7.726, 0.898, 5.43], [8.865, 3.465, 9.497], [2.358, 4.545, 11.462], [0.268, 4.088, 5.386], [0.856, 7.983, 5.488], [8.314, 4.84, 24.901], [9.629, 3.126, 19.377], [1.77, 3.087, 24.525], [8.067, 6.593, 16.607], [8.312, 1.34, 24.897], [0.298, 10.088, 23.14], [9.685, 8.337, 23.426], [4.181, 1.356, 21.329], [1.66, 1.517, 15.616], [0.296, 3.089, 23.138], [2.612, 10.132, 20.902], [1.283, 2.498, 17.933], [6.997, 4.718, 20.802], [3.021, 10.095, 22.942], [4.144, 8.261, 21.341], [1.77, 10.088, 24.527], [1.771, 6.586, 24.521], [7.021, 6.588, 24.529], [1.328, 6.814, 19.053], [3.055, 3.161, 20.747], [4.437, 8.34, 23.423], [2.616, 8.041, 17.657], [3.065, 8.34, 24.893], [5.319, 1.128, 19.601], [7.909, 6.473, 20.866], [6.554, 9.968, 19.378], [7.017, 3.087, 24.526], [9.382, 8.387, 21.316], [8.209, 3.18, 20.863], [0.027, 5.047, 19.353], [0.622, 1.339, 24.953], [4.25, 3.293, 15.566], [3.065, 4.837, 24.891], [9.684, 1.338, 23.426], [8.006, 10.059, 20.825], [5.873, 8.342, 24.954], [5.546, 3.087, 23.135], [1.3, 9.993, 19.344], [9.448, 1.246, 21.228], [1.665, 1.57, 20.669], [0.087, 1.231, 19.376], [3.023, 6.59, 22.937], [1.59, 8.281, 21.113], [5.549, 6.59, 23.139], [4.432, 1.337, 23.426], [0.624, 4.841, 24.951], [5.332, 5.561, 16.417], [8.272, 10.088, 22.942], [7.02, 10.088, 24.525], [9.682, 4.838, 23.426], [8.315, 8.338, 24.899], [5.338, 8.36, 19.687], [0.624, 8.335, 24.952], [2.767, 6.542, 20.777], [0.077, 8.372, 19.674], [6.968, 1.594, 20.645], [7.31, 9.831, 16.235], [9.26, 6.668, 19.329], [6.862, 8.21, 21.081], [8.271, 6.588, 22.943], [0.299, 6.587, 23.132], [5.872, 4.838, 24.95], [4.004, 10.032, 19.506], [9.516, 4.934, 21.264], [4.436, 4.838, 23.421], [5.871, 1.337, 24.952], [3.018, 3.084, 22.938], [3.063, 1.34, 24.901], [4.044, 4.89, 21.286], [8.268, 3.092, 22.941], [4.852, 8.653, 17.498], [5.551, 10.089, 23.133], [10.398, 9.757, 14.897], [5.548, 9.934, 16.354], [9.285, 10.003, 19.303], [6.514, 6.703, 19.011], [8.318, 8.148, 14.209], [8.978, 8.489, 16.055], [5.39, 0.898, 17.539], [5.21, 8.37, 14.983], [2.667, 10.044, 16.994], [0.656, 3.435, 16.414], [3.707, 5.888, 14.082], [0.947, 10.378, 16.164], [10.277, 0.58, 17.279], [0.021, 4.864, 17.318], [3.724, 7.745, 14.235], [3.996, 2.585, 19.022], [6.781, 5.739, 17.465], [1.751, 4.281, 15.157], [0.578, 8.536, 17.17], [4.638, 0.423, 15.225], [3.763, 7.105, 19.122], [2.904, 4.675, 17.436], [3.479, 1.771, 16.909], [3.499, 4.884, 15.81], [9.746, 2.855, 15.677], [1.68, 4.668, 20.428], [7.341, 4.186, 17.941], [3.067, 6.941, 16.133], [2.403, 8.822, 14.576]]}, "structure_after_r2SCAN": {"cell_angstrom": [10.5, 10.5, 30.0], "elements": "O O O Si O O Si Si O O O O O O Si O O Si Si O O O Si O O Si Si Si Si O O O Si Si O O O O O O O O O Si O Si O O O O O O Si Si Si O Si O Si O Si O O Si O Si Si O O O O O O O Hf O O O Hf O O O Hf O O O O Hf Hf Hf O Hf Hf Hf O Hf Hf O Hf O Hf Hf O O O Hf Hf O O O O O Hf O O O Hf O O O Hf Hf O Hf O Hf Hf O O O O O O O O O Hf O O O O O O O O W O O O Lu O O O W O W O O W O W O O O O O Lu W O O O O O", "tags": "00101011101100111000011000001111010101111000110011001100011111110000110021212221121112122211212111211121221221111212221222212111111222112222121211111111111111111111111111111", "positions_angstrom": [[1.993, 1.491, 8.641], [4.124, 2.274, 7.244], [1.775, 9.454, 11.908], [9.264, 4.665, 5.72], [8.648, 8.822, 9.709], [5.684, 2.677, 5.212], [4.806, 10.056, 9.288], [3.785, 4.118, 10.885], [8.234, 0.818, 10.127], [8.797, 4.752, 7.274], [7.301, 8.397, 11.96], [0.958, 5.746, 9.463], [2.145, 7.383, 7.704], [10.11, 0.345, 8.396], [6.425, 5.387, 10.265], [9.882, 8.483, 12.171], [3.546, 3.612, 9.39], [0.971, 0.713, 7.633], [4.201, 2.12, 5.638], [4.209, 0.537, 5.276], [8.827, 8.846, 5.729], [4.32, 2.896, 11.776], [8.71, 10.283, 8.982], [0.707, 1.694, 6.351], [6.186, 9.282, 5.709], [2.077, 8.446, 6.471], [9.853, 7.606, 6.039], [4.667, 9.713, 6.097], [4.91, 1.444, 11.451], [3.979, 8.325, 12.774], [7.532, 4.829, 11.317], [6.566, 4.554, 8.876], [0.854, 7.152, 8.669], [8.86, 3.917, 11.08], [7.365, 2.613, 7.343], [4.921, 5.277, 10.848], [4.688, 10.034, 7.685], [3.673, 9.234, 10.148], [1.291, 6.823, 11.871], [0.755, 8.303, 9.81], [4.023, 0.343, 12.24], [10.065, 7.369, 7.665], [2.804, 2.816, 5.065], [7.881, 3.848, 8.261], [4.797, 1.085, 9.858], [8.005, 1.203, 11.687], [1.689, 9.894, 7.076], [1.978, 3.761, 7.342], [10.2, 4.706, 11.494], [6.782, 6.894, 9.871], [3.549, 8.567, 5.796], [7.71, 10.076, 7.732], [3.368, 9.463, 11.732], [1.068, 5.439, 11.068], [2.926, 2.761, 8.211], [8.186, 3.61, 5.046], [1.425, 3.113, 5.957], [6.16, 9.398, 9.811], [8.525, 8.985, 12.866], [8.524, 0.105, 12.733], [7.232, 8.346, 10.351], [8.782, 2.587, 11.978], [6.429, 1.41, 11.937], [0.762, 8.293, 11.432], [9.304, 6.249, 5.303], [7.235, 2.443, 5.721], [7.643, 9.903, 6.122], [7.726, 0.898, 5.43], [8.859, 3.494, 9.505], [2.36, 4.57, 11.46], [0.268, 4.088, 5.386], [0.856, 7.983, 5.488], [8.212, 5.396, 25.534], [9.525, 3.681, 20.035], [1.668, 3.643, 25.158], [7.955, 7.222, 17.121], [8.21, 1.897, 25.53], [0.196, 10.644, 23.773], [9.583, 8.894, 24.06], [4.118, 1.895, 21.94], [1.5, 2.078, 16.35], [0.194, 3.646, 23.771], [2.541, 10.667, 21.516], [1.21, 3.027, 18.635], [6.909, 5.287, 21.424], [2.919, 10.651, 23.575], [4.053, 8.834, 21.96], [1.669, 10.644, 25.161], [1.669, 7.143, 25.154], [6.919, 7.144, 25.162], [1.223, 7.376, 19.652], [2.974, 3.705, 21.368], [4.335, 8.896, 24.057], [2.524, 8.551, 18.229], [2.963, 8.896, 25.527], [5.236, 1.663, 20.178], [7.825, 7.035, 21.5], [6.466, 10.511, 20.017], [6.916, 3.644, 25.159], [9.284, 8.933, 21.951], [8.107, 3.74, 21.504], [-0.063, 5.597, 19.977], [0.52, 1.895, 25.587], [4.121, 3.847, 16.378], [2.963, 5.394, 25.525], [9.582, 1.894, 24.059], [7.908, 10.62, 21.463], [5.772, 8.898, 25.587], [5.445, 3.643, 23.769], [1.224, 10.554, 19.945], [9.347, 1.817, 21.892], [1.589, 2.109, 21.338], [0.006, 1.816, 20.05], [2.921, 7.146, 23.571], [1.492, 8.83, 21.725], [5.447, 7.146, 23.772], [4.33, 1.894, 24.059], [0.522, 5.397, 25.584], [5.224, 6.16, 17.06], [8.171, 10.645, 23.576], [6.918, 10.644, 25.159], [9.581, 5.395, 24.06], [8.213, 8.894, 25.532], [5.25, 8.91, 20.293], [0.522, 8.892, 25.585], [2.674, 7.09, 21.388], [-0.028, 8.932, 20.3], [6.879, 2.159, 21.232], [7.128, 10.285, 16.545], [9.174, 7.216, 19.968], [6.76, 8.756, 21.704], [8.169, 7.144, 23.576], [0.197, 7.144, 23.765], [5.771, 5.394, 25.584], [3.91, 10.58, 20.092], [9.422, 5.488, 21.906], [4.334, 5.394, 24.055], [5.769, 1.894, 25.585], [2.916, 3.64, 23.572], [2.962, 1.896, 25.535], [3.947, 5.441, 21.912], [8.167, 3.648, 23.575], [4.736, 9.174, 18.044], [5.449, 10.645, 23.766], [10.273, 10.46, 15.492], [5.368, 10.428, 16.811], [9.207, 10.574, 19.983], [6.439, 7.275, 19.603], [8.409, 8.472, 14.36], [8.815, 8.991, 16.239], [5.279, 1.321, 18.11], [4.935, 8.956, 15.448], [2.515, 10.511, 17.479], [0.531, 3.892, 17.033], [3.631, 6.256, 14.701], [0.71, 10.936, 16.9], [10.047, 1.202, 17.978], [-0.086, 5.312, 17.982], [3.595, 8.096, 14.592], [3.911, 3.118, 19.633], [6.716, 6.348, 18.044], [1.644, 4.825, 15.88], [0.419, 9.127, 17.734], [4.439, 1.0, 15.782], [3.664, 7.678, 19.74], [2.807, 5.393, 18.173], [3.364, 2.243, 17.562], [3.381, 5.459, 16.541], [9.612, 3.42, 16.237], [1.598, 5.22, 21.047], [7.299, 4.802, 18.497], [2.924, 7.503, 16.664], [2.115, 8.946, 14.688]]}, "run_times": ["melt and quench of 2 cells with the learned potential PET-MAD, 64 runs (173 atoms): 2,756 to 6,761 s each on 4 vCPUs (AMD EPYC, Intel Xeon).", "r²SCAN relaxation, 127 runs (173 atoms): 136 to 1,190 s each on 16 vCPUs (AMD EPYC, Intel Xeon).", "HSE06 single point, 4 runs (173 atoms): 491 to 932 s each on 16 vCPUs (AMD EPYC, Intel Xeon)."]}